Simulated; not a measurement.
{"formula": "AgCuNiF6", "space_group": "P-1", "property": "magnetic ground state among collinear orders", "method": {"name": "r²SCAN+U (U = 3 eV on Cu and 2.4 eV on Ni)", "program": "dft", "known_error": "On oxides and halides with a U in our tests, it told rightly whether a magnet has a net moment or is an antiferromagnet in 158 of 184, missed measured ordered moments by 0.3 μB on average, and gave an order to 10 of 11 that really have none. Its competing phases and elements may have used one too. Put on one zero, their energies agreed within 0.13 meV per atom in nine of ten, but about one magnetic run in fifty ended in another state."}, "notes": ["The moments are spins alone, and a site's is that within a sphere whose radius is about 0.4 of its atom's shortest bond.", "A label such as Ag2 counts that element's sites, in the structure's order.", "Where Cu is beyond divalent, the gap and the moments can be false: r²SCAN with a U gave both to LaCuO₃, whose films are paramagnetic metals (Wang et al., arXiv:2504.07369, 2025).", "With a U, an order of the d orbitals can distort a crystal far more than it really does."], "caution": "Some of these results are doubtful; see the notes after them.", "structure": {"cell": {"a": 5.09, "b": 5.278, "c": 9.572, "alpha": 88.94, "beta": 88.37, "gamma": 61.63}, "sites": [["Ag", "1a", 0, 0, 0], ["Ag", "1b", 0, 0, 0.5], ["Cu", "2i", 0.3126, 0.3724, 0.2503], ["Ni", "2i", 0.3526, 0.2948, 0.7498], ["F", "2i", 0.005, 0.6002, 0.8539], ["F", "2i", 0.0366, 0.3033, 0.6282], ["F", "2i", 0.3259, 0.0236, 0.3611], ["F", "2i", 0.3386, 0.6921, 0.1301], ["F", "2i", 0.3464, 0.9787, 0.8637], ["F", "2i", 0.3972, 0.6016, 0.6446]], "relaxed_in": "r²SCAN+U (U = 3 eV on Cu and 2.4 eV on Ni)", "starting_structure": "a calculated one from the Alexandria database"}, "values": {"magnetic_order": "ferrimagnetic", "kind_of_order_is_decided_in_this_method": false, "net_moment_μB_per_formula_unit": 2.0, "magnetisation_T": 0.21, "site_moments_μB": {"Ag2": -0.56, "Ag1": -0.56, "Cu": 0.78, "Ni": 1.71, "F3": -0.03, "F2": -0.05, "F6": 0.08, "F4": -0.04, "F1": 0.08, "F5": -0.05}, "list_of_orders": [{"order": "spins opposed in all of the Cu–Ni pairs at 2.98 Å, none at 3.11 Å, all of the Ag1–Ni pairs at 3.68 Å, all of the Ag2–Ni pairs at 3.77 Å, all of the Ag1–Ni pairs at 3.79 Å and all of the Ag1–Cu pairs at 3.88 Å", "energy_meV_per_magnetic_atom": -22}, {"order": "the ground state's order (spins opposed in none of the Cu–Ni pairs at 2.98 Å, none at 3.11 Å, all of the Ag1–Ni pairs at 3.68 Å, all of the Ag2–Ni pairs at 3.77 Å, all of the Ag1–Ni pairs at 3.79 Å and all of the Ag1–Cu pairs at 3.88 Å)", "energy_meV_per_magnetic_atom": -21}, {"order": "spins opposed in half of the Cu–Ni pairs at 2.98 Å, half at 3.11 Å, all of the Ag1–Ni pairs at 3.68 Å, all of the Ag2–Ni pairs at 3.77 Å, all of the Ag1–Ni pairs at 3.79 Å and half of the Ag1–Cu pairs at 3.88 Å", "energy_meV_per_magnetic_atom": -21}, {"order": "parallel spins", "energy_meV_per_magnetic_atom": 0}]}, "ground_state": {"method": "r²SCAN+U", "program": "dft", "energy_above_hull_meV_per_atom": 25}, "notes_on_the_results": {"notes": ["By their coarse meshes of k-points, the list's energies can be several meV off.", "The crystal's structure is within 0.1 Å of space group C2/c.", "The crystal's relaxation began in space group P-31c with 18 atoms in the primitive cell, and didn't keep that symmetry.", "The magnetic order is undecided, since the lowest states are too close to rank with confidence. One of them has opposed spins and no net moment, and the values are for another. Spins are parallel out to 3.10 Å, and opposed in all of the Ag1–Ni pairs at 3.69 Å and in all of the Ag2–Ni pairs at 3.72 Å.", "This is the lowest state found from 61 collinear starts. The list's distances and energies, per Ag or Cu or Ni atom, are from rougher runs with fewer k-points, on the structure relaxed from parallel spins. With the two compared states relaxed and with the full k-points, this state lies 25 meV per Ag or Cu or Ni atom below parallel spins. The order that is lowest in the list ends 0.1 meV per Ag or Cu or Ni atom above this one. The gap depends on the order: in r²SCAN+U and on the same k-points, another state, with opposed spins and no net moment, has a gap that is 0.23 eV wider. The list leaves out further states, from −17.9 up.", "The electrons with a U may settle in several states, and this is the lowest that a search found in this cell. The orbitals with a U have less symmetry than the starting structure, and the atoms were free to follow.", "The crystal has moments on Ag, which has no U, and in our tests on such compounds the gap in r²SCAN+U was typically a third of HSE06's."]}}